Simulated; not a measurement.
{"formula": "Y2S3", "space_group": "R-3c", "property": "effective masses", "method": {"name": "r²SCAN+rVV10 without spin–orbit coupling or phonons, as the bare bands' conductivity masses, averaged over each edge's carriers at 300 K", "program": "The DFT code and BoltzTraP2 26.3.1", "known_error": "In our tests against HSE06 with spin–orbit coupling, r²SCAN's mean masses were 8% off for the electrons of 12 semiconductors and 13% off for the holes of nine, which were mostly too light."}, "notes": ["A carrier's mass is the harmonic mean over directions.", "The distance to the next band is the least at one k-point, among the states within 0.1 eV of the edge.", "Coordinates of k are in the reciprocal axes of the conventional cell.", "The remaining notes are on the crystal's structure and ground state.", "The gap in r²SCAN+rVV10 is typically 20 to 30% too narrow, by our tests."], "caution": "The crystal's structure or ground state is in some doubt; see the notes after the results.", "structure": {"cell": {"a": 6.875, "c": 18.439}, "sites": [["Y", "12c", 0, 0, 0.1493], ["S", "18e", 0.3013, 0, 0.25]], "relaxed_in": "r²SCAN+rVV10", "starting_structure": "a calculated one from the Alexandria database"}, "values": {"electron_mass_mₑ": 1.0, "electron_masses_by_direction_mₑ": {"in the ab plane": 0.9, "along c": 1.5}, "electron_density_of_states_mass_mₑ": 3.5, "effective_density_of_conduction_states_at_300_K_per_cm3": 1.7e+20, "conduction_bottom_at": "near k = (0.29, 0.29, 0)", "distance_to_the_next_conduction_band_eV": 0.0, "hole_mass_mₑ": 1.5, "hole_masses_by_direction_mₑ": {"in the ab plane": 1.6, "along c": 1.3}, "hole_density_of_states_mass_mₑ": 1.4, "effective_density_of_valence_states_at_300_K_per_cm3": 4.1e+19, "valence_top_at": "Γ", "distance_to_the_next_valence_band_eV": 0.0}, "ground_state": {"method": "r²SCAN+rVV10", "program": "dft", "energy_above_hull_meV_per_atom": 31, "magnetic_order": "none"}, "notes_on_the_results": {"notes": ["The remaining notes are on the crystal's structure and ground state.", "The crystal lies 31 meV per atom above another structure of this formula, one from the Materials Project in space group Pnma.", "Another structure of this formula, a measured one (COD 4030479) in space group P2_1/m, lies 21 meV per atom below the crystal."]}, "run_times": {"this_property": ["r²SCAN+rVV10 single point with band energies, 2 runs (10 atoms, 50 k-points): 6 s (bands at 1 k-point) and 15 s (bands at 32 k-points) on 4 vCPUs (Intel Xeon).", "r²SCAN+rVV10 single point with band energies, 5 runs (10 atoms, 50 k-points): from 5 s (bands at 253 k-points) to 9 s (bands at 193 k-points) on 16 vCPUs, summing to 32 s.", "BoltzTraP2, band interpolation and Boltzmann transport (10 atoms, 5 bands, 505 irreducible k-points): 15 s on 4 vCPUs (AMD EPYC).", "Together these used 11 vCPU-minutes."]}}